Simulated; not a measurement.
{"series": "the reactions of one O vacancy (at O117, a vacancy of O) in a stack of amorphous Al₂O₃ on amorphous In₃GaZn₂O₈, by the reagent", "what_changes": "the reagent", "about": "These values are gathered from the members' own records, and the series may have further members that aren't given here. A pair of members is compared in the methods that have both. The methods disagree on it if two put it in opposite orders, each by more than any stated margin, and it's otherwise too close to tell if one is within that margin. Signs are counted likewise. A percentage is null where the mean size is within the margin. Agreement between methods doesn't show that they're right.", "quantities": [{"quantity": "the barrier from the start, in eV", "methods_and_checks": [{"for": ["H that leaves", "a proton that strips its H"], "about": "Plane-wave PAW DFT, with waves that fade out about a cutoff of 510 eV and end at 561, the one k-point (¼, ¼, ¼) and 0.01 eV of Gaussian smearing. A learned potential proposed each route, and r²SCAN and HSE06 each relaxed its ends and its elastic band, unless a member's note says otherwise. The other hybrids are single points on HSE06's path, and the other functionals on r²SCAN's. Each member has its own lowest route, so the partner atoms can differ, as well as what the series changes. A route has a start and an end. Each is this route's own local minimum, with the reactants or the products side by side, and their lowest form can lie well under it. Against 10 measured activation energies of H₂'s reaction with dangling bonds and of the H's loss, with zero-point terms, HSE06 was 0.35 eV off on average (16% of their size). That missed our marks, but beat predicting no change between like cases. The others' mean misses were: HISS 0.36 eV (17%), r²SCAN 0.39 eV (18%). At the Si and Ge of a channel, its barriers counted from H₂ in the gas were on average 0.33 eV too low (21%), and its energies to free an H atom 0.48 eV too high (18%). Some of the measured barriers count from H₂ dissolved in the oxide, which could move that first error by 0.1 eV (6%) either way. Those are all in Si, SiGe, SiC or SiO₂, and no other material's, passivant's or step's energy was checked."}, {"for": ["H₂"], "about": "Plane-wave PAW DFT, with waves that fade out about a cutoff of 510 eV and end at 561, the one k-point (¼, ¼, ¼) and 0.01 eV of Gaussian smearing. A learned potential proposed each route, and r²SCAN and HSE06 each relaxed its ends and its elastic band, unless a member's note says otherwise. The other hybrids are single points on HSE06's path, and the other functionals on r²SCAN's. Each member has its own lowest route, so the partner atoms can differ, as well as what the series changes. A route has a start and an end. Each is this route's own local minimum, with the reactants or the products side by side, and their lowest form can lie well under it. A site alone was relaxed once from the clean stack's structure, with no search for lower forms. Against 10 measured activation energies of H₂'s reaction with dangling bonds and of the H's loss, with zero-point terms, HSE06 was 0.35 eV off on average (16% of their size). That missed our marks, but beat predicting no change between like cases. The others' mean misses were: HISS 0.36 eV (17%), r²SCAN 0.39 eV (18%). At the Si and Ge of a channel, its barriers counted from H₂ in the gas were on average 0.33 eV too low (21%), and its energies to free an H atom 0.48 eV too high (18%). Some of the measured barriers count from H₂ dissolved in the oxide, which could move that first error by 0.1 eV (6%) either way. Those are all in Si, SiGe, SiC or SiO₂, and no other material's, passivant's or step's energy was checked."}], "members": [{"member": "H that leaves", "note": "The step is H in the O vacancy → the vacancy + H on a nearby anion, in a cell of charge +1. The two paths differ in whether Zn43–O85, O97–Al187, Al165–O222 and Al170–O222 change, so some of the functionals' spread may come from that.", "HSE06": 1.38, "HISS": 1.58, "r²SCAN": 1.45}, {"member": "H₂", "note": "The step is the O vacancy + H₂ → 2 H on its cations. In HSE06 the program warned that an end may lie above its minimum, which would make the barrier from it too low.", "HSE06": 0.62, "HISS": 0.68, "r²SCAN": 0.61, "r²SCAN+rVV10": 0.63, "RPBE": 0.67}, {"member": "a proton that strips its H", "note": "The step is H in the O vacancy + H on a nearby anion → the vacancy + H₂, in a cell of charge +2. The two paths differ in whether Zn47–O240 and In31–O218 change, so some of the functionals' spread may come from that.", "HSE06": 1.19, "HISS": 1.3, "r²SCAN": 1.15}], "agreement": {"margin": 0.05, "all methods": {"on_each_member's_sign": {"agree": 3, "disagree": 0}, "on_each_pair's_order": {"agree": 3, "disagree": 0}}, "HISS against HSE06": {"on_each_member's_sign": {"agree": 3, "disagree": 0}, "on_each_pair's_order": {"agree": 3, "disagree": 0}, "mean_difference": 0.123, "mean_absolute_difference_as_percent_of_the_mean_size": 11.6, "mean_absolute_difference_in_changes_between_members_as_percent_of_their_mean_size": 18.4}, "r²SCAN against HSE06": {"on_each_member's_sign": {"agree": 3, "disagree": 0}, "on_each_pair's_order": {"agree": 3, "disagree": 0}, "mean_difference": 0.00667, "mean_absolute_difference_as_percent_of_the_mean_size": 3.8, "mean_absolute_difference_in_changes_between_members_as_percent_of_their_mean_size": 14.5}}}, {"quantity": "the reverse barrier, in eV", "methods_and_checks": [{"for": ["H that leaves", "a proton that strips its H"], "about": "Plane-wave PAW DFT, with waves that fade out about a cutoff of 510 eV and end at 561, the one k-point (¼, ¼, ¼) and 0.01 eV of Gaussian smearing. A learned potential proposed each route, and r²SCAN and HSE06 each relaxed its ends and its elastic band, unless a member's note says otherwise. The other hybrids are single points on HSE06's path, and the other functionals on r²SCAN's. Each member has its own lowest route, so the partner atoms can differ, as well as what the series changes. A route has a start and an end. Each is this route's own local minimum, with the reactants or the products side by side, and their lowest form can lie well under it. Against 10 measured activation energies of H₂'s reaction with dangling bonds and of the H's loss, with zero-point terms, HSE06 was 0.35 eV off on average (16% of their size). That missed our marks, but beat predicting no change between like cases. The others' mean misses were: HISS 0.36 eV (17%), r²SCAN 0.39 eV (18%). At the Si and Ge of a channel, its barriers counted from H₂ in the gas were on average 0.33 eV too low (21%), and its energies to free an H atom 0.48 eV too high (18%). Some of the measured barriers count from H₂ dissolved in the oxide, which could move that first error by 0.1 eV (6%) either way. Those are all in Si, SiGe, SiC or SiO₂, and no other material's, passivant's or step's energy was checked."}, {"for": ["H₂"], "about": "Plane-wave PAW DFT, with waves that fade out about a cutoff of 510 eV and end at 561, the one k-point (¼, ¼, ¼) and 0.01 eV of Gaussian smearing. A learned potential proposed each route, and r²SCAN and HSE06 each relaxed its ends and its elastic band, unless a member's note says otherwise. The other hybrids are single points on HSE06's path, and the other functionals on r²SCAN's. Each member has its own lowest route, so the partner atoms can differ, as well as what the series changes. A route has a start and an end. Each is this route's own local minimum, with the reactants or the products side by side, and their lowest form can lie well under it. A site alone was relaxed once from the clean stack's structure, with no search for lower forms. Against 10 measured activation energies of H₂'s reaction with dangling bonds and of the H's loss, with zero-point terms, HSE06 was 0.35 eV off on average (16% of their size). That missed our marks, but beat predicting no change between like cases. The others' mean misses were: HISS 0.36 eV (17%), r²SCAN 0.39 eV (18%). At the Si and Ge of a channel, its barriers counted from H₂ in the gas were on average 0.33 eV too low (21%), and its energies to free an H atom 0.48 eV too high (18%). Some of the measured barriers count from H₂ dissolved in the oxide, which could move that first error by 0.1 eV (6%) either way. Those are all in Si, SiGe, SiC or SiO₂, and no other material's, passivant's or step's energy was checked."}], "members": [{"member": "H that leaves", "note": "The step is H in the O vacancy → the vacancy + H on a nearby anion, in a cell of charge +1. The two paths differ in whether Zn43–O85, O97–Al187, Al165–O222 and Al170–O222 change, so some of the functionals' spread may come from that.", "HSE06": 1.0, "HISS": 1.1, "r²SCAN": 0.95}, {"member": "H₂", "note": "The step is the O vacancy + H₂ → 2 H on its cations. In HSE06 the program warned that an end may lie above its minimum, which would make the barrier from it too low.", "HSE06": 1.42, "HISS": 1.67, "r²SCAN": 1.32, "r²SCAN+rVV10": 1.31, "RPBE": 1.03}, {"member": "a proton that strips its H", "note": "The step is H in the O vacancy + H on a nearby anion → the vacancy + H₂, in a cell of charge +2. The two paths differ in whether Zn47–O240 and In31–O218 change, so some of the functionals' spread may come from that.", "HSE06": 0.59, "HISS": 0.53, "r²SCAN": 0.77}], "agreement": {"margin": 0.05, "all methods": {"on_each_member's_sign": {"agree": 3, "disagree": 0}, "on_each_pair's_order": {"agree": 3, "disagree": 0}}, "HISS against HSE06": {"on_each_member's_sign": {"agree": 3, "disagree": 0}, "on_each_pair's_order": {"agree": 3, "disagree": 0}, "mean_difference": 0.0967, "mean_absolute_difference_as_percent_of_the_mean_size": 13.6, "mean_absolute_difference_in_changes_between_members_as_percent_of_their_mean_size": 37.3}, "r²SCAN against HSE06": {"on_each_member's_sign": {"agree": 3, "disagree": 0}, "on_each_pair's_order": {"agree": 3, "disagree": 0}, "mean_difference": 0.01, "mean_absolute_difference_as_percent_of_the_mean_size": 11.0, "mean_absolute_difference_in_changes_between_members_as_percent_of_their_mean_size": 33.7}}}, {"quantity": "the reaction energy, in eV", "methods_and_checks": [{"for": ["H that leaves", "a proton that strips its H"], "about": "Plane-wave PAW DFT, with waves that fade out about a cutoff of 510 eV and end at 561, the one k-point (¼, ¼, ¼) and 0.01 eV of Gaussian smearing. A learned potential proposed each route, and r²SCAN and HSE06 each relaxed its ends and its elastic band, unless a member's note says otherwise. The other hybrids are single points on HSE06's path, and the other functionals on r²SCAN's. Each member has its own lowest route, so the partner atoms can differ, as well as what the series changes. A route has a start and an end. Each is this route's own local minimum, with the reactants or the products side by side, and their lowest form can lie well under it. Against 10 measured activation energies of H₂'s reaction with dangling bonds and of the H's loss, with zero-point terms, HSE06 was 0.35 eV off on average (16% of their size). That missed our marks, but beat predicting no change between like cases. The others' mean misses were: HISS 0.36 eV (17%), r²SCAN 0.39 eV (18%). At the Si and Ge of a channel, its barriers counted from H₂ in the gas were on average 0.33 eV too low (21%), and its energies to free an H atom 0.48 eV too high (18%). Some of the measured barriers count from H₂ dissolved in the oxide, which could move that first error by 0.1 eV (6%) either way. Those are all in Si, SiGe, SiC or SiO₂, and no other material's, passivant's or step's energy was checked."}, {"for": ["H₂"], "about": "Plane-wave PAW DFT, with waves that fade out about a cutoff of 510 eV and end at 561, the one k-point (¼, ¼, ¼) and 0.01 eV of Gaussian smearing. A learned potential proposed each route, and r²SCAN and HSE06 each relaxed its ends and its elastic band, unless a member's note says otherwise. The other hybrids are single points on HSE06's path, and the other functionals on r²SCAN's. Each member has its own lowest route, so the partner atoms can differ, as well as what the series changes. A route has a start and an end. Each is this route's own local minimum, with the reactants or the products side by side, and their lowest form can lie well under it. A site alone was relaxed once from the clean stack's structure, with no search for lower forms. Against 10 measured activation energies of H₂'s reaction with dangling bonds and of the H's loss, with zero-point terms, HSE06 was 0.35 eV off on average (16% of their size). That missed our marks, but beat predicting no change between like cases. The others' mean misses were: HISS 0.36 eV (17%), r²SCAN 0.39 eV (18%). At the Si and Ge of a channel, its barriers counted from H₂ in the gas were on average 0.33 eV too low (21%), and its energies to free an H atom 0.48 eV too high (18%). Some of the measured barriers count from H₂ dissolved in the oxide, which could move that first error by 0.1 eV (6%) either way. Those are all in Si, SiGe, SiC or SiO₂, and no other material's, passivant's or step's energy was checked."}], "members": [{"member": "H that leaves", "note": "The step is H in the O vacancy → the vacancy + H on a nearby anion, in a cell of charge +1. The two paths differ in whether Zn43–O85, O97–Al187, Al165–O222 and Al170–O222 change, so some of the functionals' spread may come from that.", "HSE06": 0.38, "HISS": 0.49, "r²SCAN": 0.5}, {"member": "H₂", "note": "The step is the O vacancy + H₂ → 2 H on its cations. In HSE06 the program warned that an end may lie above its minimum, which would make the barrier from it too low.", "HSE06": -0.8, "HISS": -0.99, "r²SCAN": -0.71, "r²SCAN+rVV10": -0.68, "RPBE": -0.37}, {"member": "a proton that strips its H", "note": "The step is H in the O vacancy + H on a nearby anion → the vacancy + H₂, in a cell of charge +2. The two paths differ in whether Zn47–O240 and In31–O218 change, so some of the functionals' spread may come from that.", "HSE06": 0.61, "HISS": 0.77, "r²SCAN": 0.38}], "agreement": {"margin": 0.05, "all methods": {"on_each_member's_sign": {"agree": 3, "disagree": 0}, "on_each_pair's_order": {"agree": 2, "disagree": 1}}, "HISS against HSE06": {"on_each_member's_sign": {"agree": 3, "disagree": 0}, "on_each_pair's_order": {"agree": 3, "disagree": 0}, "mean_difference": 0.0267, "mean_absolute_difference_as_percent_of_the_mean_size": 25.7, "mean_absolute_difference_in_changes_between_members_as_percent_of_their_mean_size": 24.8}, "r²SCAN against HSE06": {"on_each_member's_sign": {"agree": 3, "disagree": 0}, "on_each_pair's_order": {"agree": 2, "disagree": 1}, "mean_difference": -0.00667, "mean_absolute_difference_as_percent_of_the_mean_size": 24.6, "mean_absolute_difference_in_changes_between_members_as_percent_of_their_mean_size": 24.8}}}]}